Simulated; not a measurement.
{"formula": "CaNbSbO6", "space_group": "P-31c", "property": "lattice thermal conductivity", "of": {"temperature_K": 600}, "method": {"name": "the phonons' Boltzmann equation with three-phonon, four-phonon and isotope scattering, and wave-like tunnelling between branches, on forces from r²SCAN", "program": "The DFT code, phono3py 4.13 and FourPhonon 1.3, with our own scripts for the force constants", "known_error": "In our test of r²SCAN near 300 K on 7 crystals with such strongly damped phonons, it was typically a factor of 1.4 from the measured value, and mostly too low."}, "notes": ["The crystal is taken as perfectly ordered, and any mixing of its elements on one kind of site, as in a solid solution, would usually lower the conductivity, and greatly if their masses differ widely.", "The conductivity is a mean over directions, for the perfect lattice as it is at 0 K, whether or not that survives to this temperature.", "The force constants were fitted to the forces in 78 randomly displaced supercells, with Born charges found by perturbation theory with r²SCAN.", "The strongest bonds set the cubic forces' share, which says little of a loosely held atom.", "The carriers' medians are weighted by the heat that each mode carries, and that of the free path needn't be the product of the other two. These medians follow whichever modes still carry the heat, so more scattering can raise them.", "Branches are counted from the lowest at each wavevector.", "The phonons' mesh has 405 wavevectors, and a listed mode's share of the heat is that of all its equivalent wavevectors together. The modes nearest Γ also stand for the longer waves that the mesh misses, so their shares, and those of the lowest frequencies, depend on the mesh.", "Tunnelling between branches is in the conductivity, and is left out of the shares of the heat and of the medians.", "Wavevectors q are in the reciprocal axes of the conventional cell.", "The values leave out spin–orbit coupling.", "The remaining notes are on the crystal's structure and ground state.", "In a wide-gap oxide of Ti, V, Nb, Ta, Mo or W, the gap in r²SCAN is typically 0 to 15% below the measured edge of absorption, by our tests."], "caution": "Some of these results are doubtful; see the notes after them.", "values": {"conductivity_W_per_m_K": 3.2, "conductivity_by_axis_W_per_m_K": {"a": 3.8, "b": 3.8, "c": 1.9}, "isotopically_pure_conductivity_W_per_m_K": 3.2, "conductivity_in_100_nm_grains_W_per_m_K": 2.6, "conductivity_by_axis_within_one_100_nm_grain_W_per_m_K": {"a": 3.1, "b": 3.1, "c": 1.6}, "frequency_below_which_heat_is_carried_in_100_nm_grains_cm-1": {"50%": 76, "90%": 243}, "percent_of_heat_by_the_lowest_three_branches_in_100_nm_grains": 51, "lattice_thermal_diffusivity_mm2_per_s": 1.1, "isochoric_heat_capacity_MJ_per_m3_K": 2.85, "heat_carriers": {"median_free_path_nm": 13, "median_speed_km_per_s": 3.0, "median_lifetime_ps": 4.0, "percent_of_heat_capacity_that_carries_half_the_heat": 1.0}, "frequency_below_which_heat_is_carried_cm-1": {"50%": 63, "90%": 200}, "percent_of_heat_by_frequency_cm-1": {"0 to 50": 24, "50 to 100": 43, "100 to 150": 17, "150 to 200": 6, "200 to 250": 2, "250 to 300": 2, "300 to 350": 2, "over 350": 3}, "percent_of_heat_by_branch": {"1": 18, "2": 17, "3": 25, "4": 3, "5": 3, "6": 1, "7 to 54": 34}, "modes_that_carry_the_most_heat": [{"branch": 3, "at": "q = (1/9, 0, 0)", "equivalent_wavevectors": 6, "frequency_cm-1": 57, "speed_km_per_s": 6.9, "lifetime_ps": 14, "percent_of_heat": 12.3}, {"branch": 3, "at": "q = (1/9, 0, 1/5)", "equivalent_wavevectors": 12, "frequency_cm-1": 63, "speed_km_per_s": 6.1, "lifetime_ps": 5.5, "percent_of_heat": 6.1}, {"branch": 1, "at": "q = (1/9, 0, 1/5)", "equivalent_wavevectors": 12, "frequency_cm-1": 32, "speed_km_per_s": 3.0, "lifetime_ps": 16, "percent_of_heat": 4.1}, {"branch": 2, "at": "q = (1/9, 0, 1/5)", "equivalent_wavevectors": 12, "frequency_cm-1": 34, "speed_km_per_s": 3.4, "lifetime_ps": 9.7, "percent_of_heat": 3.4}, {"branch": 1, "at": "q = (1/9, 0, 0)", "equivalent_wavevectors": 6, "frequency_cm-1": 22, "speed_km_per_s": 2.6, "lifetime_ps": 24, "percent_of_heat": 2.9}, {"branch": 3, "at": "q = (0, 0, 1/5)", "equivalent_wavevectors": 2, "frequency_cm-1": 31, "speed_km_per_s": 4.5, "lifetime_ps": 26, "percent_of_heat": 2.8}, {"branch": 2, "at": "q = (1/9, 0, 0)", "equivalent_wavevectors": 6, "frequency_cm-1": 30, "speed_km_per_s": 3.6, "lifetime_ps": 8.6, "percent_of_heat": 2.1}, {"branch": 8, "at": "q = (2/9, 0, 1/5)", "equivalent_wavevectors": 12, "frequency_cm-1": 112, "speed_km_per_s": 5.5, "lifetime_ps": 2.3, "percent_of_heat": 1.6}], "heat_capacity_weighted_anharmonic_linewidth_percent_of_frequency": 4.5, "cubic_forces_at_classical_thermal_displacements_percent_of_harmonic": 20, "four_phonon_percent_of_heat_carrying_phonons_scattering": 10, "tunnelling_percent_of_conductivity": 16}, "structure": {"cell": {"a": 5.291, "c": 9.946}, "sites": [["Ca", "2b", 0, 0, 0], ["Nb", "2c", "1/3", "2/3", 0.25], ["Sb", "2d", "2/3", "1/3", 0.25], ["O", "12i", 0.0016, 0.3717, 0.6413]], "relaxed_in": "r²SCAN", "starting_structure": "a calculated one from the Alexandria database"}, "ground_state": {"method": "r²SCAN", "program": "dft", "energy_above_hull_meV_per_atom": 68, "magnetic_order": "none"}, "notes_on_the_results": {"notes": ["The conductivity would be 10% higher without four-phonon scattering, and unchanged in the relaxation-time approximation.", "Our own correction for the longest sound waves, which phono3py's mesh samples poorly, gives 12% of the conductivity.", "The grains' walls are taken to scatter every phonon. The conductivity in grains includes 0.52 W/(m K) of tunnelling, which was calculated again with the walls' scattering added to the modes' widths. The values by axis within one grain include tunnelling.", "Tunnelling isn't calculated again for the mean values without four-phonon scattering and with one isotope of each element, but is held at 0.51 W/(m K).", "By the fitted force constants, the lowest optical mode at Γ is 72 cm⁻¹, moving the atoms mostly perpendicular to c, with 41% of its kinetic energy on Sb, 30% on Nb and 29% on O; and the lowest mode of the waves that double the cell, at A, is 47 cm⁻¹, moving the atoms mostly perpendicular to c, with 37% of its kinetic energy on Sb, 28% on O and 28% on Nb. A mode can be low because its atoms are heavy, so these shares needn't show which atom is held most loosely.", "At 600 K its phonons are strongly damped. Heat then also shifts their frequencies, which is left out, and can change the value by a third or more.", "A separate calculation of its harmonic spectrum, by frozen waves, found no imaginary mode at its own wavevectors."]}, "run_times": {"this_property": ["Drawing of randomly displaced supercells: 2 s on 4 vCPUs (AMD EPYC).", "r²SCAN single point, 76 runs: from 5 s (72 atoms, 6 k-points) to 28 s (90 atoms, 6 k-points) on 16 vCPUs, summing to 15 min.", "r²SCAN single point, 6 runs (54 atoms, 6 k-points): 21 to 54 s each on 4 vCPUs (Intel Xeon), summing to 3.2 min.", "r²SCAN DFPT permittivity and Born charges with their ground state (18 atoms, 48 k-points, further k-points of its own for the field's response): 10 s on 16 vCPUs (AMD EPYC).", "phono3py and FourPhonon, phonon Boltzmann transport with three-phonon scattering and randomly sampled four-phonon processes, after a fit of force constants to given forces (18 atoms, 405 three-phonon q-points): 3.3 min on 16 vCPUs (Intel Xeon).", "Together these used 5.1 vCPU-hours."]}}